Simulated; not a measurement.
{"formula": "Sr2Ni2Ge", "space_group": "R-3m", "property": "band gap", "method": {"name": "HSE06, without phonons or spin–orbit coupling", "program": "dft", "known_error": "In our tests HSE06 closed several narrow gaps, of up to 0.3 eV, and an optical one of 0.75 eV. A zero can also be false where the real crystal has a lower symmetry."}, "structure": {"cell": {"a": 4.096, "c": 27.007}, "sites": [["Sr", "6c", 0, 0, 0.4257], ["Ni", "6c", 0, 0, 0.3184], ["Ge", "3a", 0, 0, 0]], "relaxed_in": "r²SCAN+rVV10", "starting_structure": "a calculated one from the Alexandria database"}, "values": {"band_gap_eV": 0.0}, "ground_state": {"method": "r²SCAN+rVV10", "program": "dft", "energy_above_hull_meV_per_atom": 90, "band_gap_eV": 0.0, "magnetic_order": "none"}, "run_times": {"this_property": ["HSE06 single point with band energies (5 atoms, 121 k-points, bands at 9 k-points): 20 s on 16 vCPUs (AMD EPYC)."]}}